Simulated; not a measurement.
{"formula": "VMo5Al2", "space_group": "P-4m2", "property": "plasma frequency and Fermi velocity", "method": {"name": "r²SCAN", "program": "The DFT code and BoltzTraP2 26.3.1", "known_error": "In our tests on 28 metals, its plasma frequencies missed the measured ones by 13% in the median and were mostly too high, most of all in the magnets Fe and FeSn, at 1.7 and 2.6 times the measured."}, "notes": ["BoltzTraP2 interpolated the bands from 168 irreducible k-points. The sums over the Fermi surface are at 300 K, without spin–orbit coupling. The plasma frequency is Drude's, unscreened. All electrons are taken to have one mean free path λ, which isn't calculated. Correlations that make electrons heavier are left out."], "structure": {"cell": {"a": 4.939, "c": 4.878}, "sites": [["V", "1a", 0, 0, 0], ["Mo", "1d", 0, 0, 0.5], ["Mo", "4k", 0.2495, 0.5, 0.2516], ["Al", "2g", 0, 0.5, 0.7554]], "relaxed_in": "r²SCAN", "starting_structure": "a calculated one from the Open Quantum Materials Database"}, "values": {"plasma_frequency_eV": 3.19, "rms_fermi_velocity_1e5_m_per_s": 4.41, "resistivity_times_mean_free_path_1e-16_ohm_m2": 22.0, "lowest_plasma_frequency_eV": 3.11, "highest_plasma_frequency_eV": 3.22, "resistivity_times_mean_free_path_along_best_axis_1e-16_ohm_m2": 21.5, "resistivity_times_mean_free_path_along_worst_axis_1e-16_ohm_m2": 23.2}, "ground_state": {"method": "r²SCAN", "program": "dft", "energy_above_hull_meV_per_atom": 0, "magnetic_order": "none"}, "notes_on_the_results": {"notes": ["The plasma frequency is 3.22 eV in the ab plane and 3.11 along c, with a root mean square of 3.19. On their own k-mesh, these sums have 0.30 states per eV and atom at the Fermi level.", "The resistivity times λ is 21.5 × 10⁻¹⁶ Ω m² in the ab plane and 23.2 along c, with a harmonic mean of 22.0."]}, "run_times": {"this_property": ["r²SCAN single point with band energies, 2 runs (8 atoms, 360 k-points): 22 s (bands at 70 k-points) and 29 s (bands at 168 k-points) on 4 vCPUs (AMD EPYC).", "r²SCAN single point with band energies (8 atoms, 360 k-points, bands at 320 k-points): 15 s on 16 vCPUs (Intel Xeon).", "BoltzTraP2, band interpolation and Boltzmann transport, 2 runs (8 atoms, 7 bands): 3 s (70 irreducible k-points) and 3 s (168 irreducible k-points) on 4 vCPUs (AMD EPYC).", "Together these used 7.8 vCPU-minutes."]}}